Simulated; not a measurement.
{"property": "migration barrier, by several methods", "host": "Ga2O3", "host_structure": "β-phase", "defect": "interstitial Cu", "charge": 1, "unpaired_electrons": 0, "definition": "The highest point of the lowest path that was found on which the guest can travel without end in at least one direction, counted from the defect's lowest form (a form is a relaxed local minimum), at a fixed charge and spin. As for diffusion in equilibrium, the path needn't pass through that form, though a guest that starts there has to get out of it first. The guest may take a host atom's site while that atom stays beside it (within 3.3 Å for the lowest form, unless the path has a lower one, and about 4.5 Å on the way, or 0.3 Å more in the larger cell). It leaves out the energy to form the defect, and any trapping at others. That path is r²SCAN's, for travel along [0 1 0]. A rough first look in r²SCAN tried the charges +2, +1 and 0, and set aside 0, for which it had no lowest form that held its carriers. This one was taken as the lowest of the rest over part of the gap. It needn't be the stable one at a given Fermi level.", "in_every_method": "The structures are r²SCAN's, in fixed supercells on the host's r²SCAN lattice, and the other methods' values are at those. A method shares the doubts of those that it builds on. There is no zero-point, thermal or spin–orbit term, and the two functionals have no added dispersion term. The values are for supercells with no spin polarisation, and a state with opposite moments on two parts of the defect can be lower. A charged cell has a uniform background, and no correction, which would nearly cancel in a barrier.", "check_against_measurements": "The only measured barriers of interstitials in oxides were of H, Li and He in TiO₂, SnO₂ and In₂O₃. The methods agreed far better with each other than with those. The search can miss a lower form or path, which no later method would mend, and a measured barrier can include trapping or be along a harder direction.", "methods": [{"method": "r²SCAN", "program": "dft", "how": "Plane-wave PAW DFT, on the host's r²SCAN lattice, with the supercell fixed and all atoms free. Forms were relaxed from many starts and joined by climbing-image elastic bands, in r²SCAN at 420 eV, in 90 sites with one mean-value k-point. The search then went on from its low forms and hops in 240 sites with one mean-value k-point. In all it took 109 relaxations and 56 bands in r²SCAN. r²SCAN's barrier is from single points on the deciding structures, at 520 eV with 2×2×2 k-points. Those runs were made earlier, and aren't among the times below.", "known_error": "It missed 5 measured barriers in oxides by 0.42 eV on average (at worst 1.16 too low).", "barrier_eV": 0.21}, {"method": "HSE06", "program": "dft", "how": "r²SCAN's value, plus the change from r²SCAN to HSE06 in self-consistent single points, in 90 sites at 520 eV with one mean-value k-point.", "known_error": "It missed 5 measured barriers in oxides by 0.44 eV on average (at worst 1.17 too low).", "barrier_eV": 0.16}, {"method": "RPA+ on r²SCAN's orbitals", "program": "dft", "how": "r²SCAN's value, plus the change from r²SCAN to exact exchange with random-phase correlation and a local short-range correction, evaluated once on r²SCAN's orbitals. That is for the whole cell of 90 sites at 500 eV, without the cores' correlation, at the one k-point (½, ½, 0).", "known_error": "It missed 5 measured barriers in oxides by 0.47 eV on average (at worst 1.16 too low). Another k-point moved its change by up to 0.24 eV in a test with a small gap, and by 0.03 or less in four others.", "barrier_eV": 0.17, "each_run_with_its_scf": ["22.3 minutes on 32 vCPUs, with 22 GiB", "24.5 minutes on 32 vCPUs, with 22 GiB"]}, {"method": "RPA+ on HSE06's orbitals", "program": "dft", "how": "HSE06's value, plus the change from HSE06 to exact exchange with random-phase correlation and a local short-range correction, evaluated once on HSE06's orbitals. That is for the whole cell of 90 sites at 500 eV, without the cores' correlation, at the one k-point (½, ½, 0).", "known_error": "It missed 5 measured barriers in oxides by 0.47 eV on average (at worst 1.16 too low). Other k-points moved its change by up to 0.05 eV in five hops in Si and Ge.", "barrier_eV": 0.15, "each_run_with_its_scf": ["28.6 minutes on 32 vCPUs, with 32 GiB", "28.8 minutes on 32 vCPUs, with 32 GiB"]}, {"method": "CCSD(T) embedded in RPA+", "program": "dft", "how": "The value in RPA+ on HSE06's orbitals, plus the change when coupled cluster with singles, doubles and perturbative triples replaces it for 42 electrons on and around 1 Cu and 3 O, in the same cell and at the same k-point. It keeps about 8 to 11 virtual natural orbitals for each occupied one, with an MP2 correction for more. The rest of the crystal stays in RPA+.", "known_error": "It missed 5 measured barriers in oxides by 0.46 eV on average (at worst 1.13 too low). A larger region or more virtual orbitals moved it by up to 0.03 eV in five simple closed-shell hops.", "barrier_eV": 0.13, "each_run_with_its_scf_and_rpa": ["53.5 minutes on 32 vCPUs, with 32 GiB", "57.5 minutes on 32 vCPUs, with 32 GiB"]}], "warnings_in_those_runs": {"correlation_precision": "With these settings, the correlated method runs partly below double precision."}, "structures": {"about": "r²SCAN's places in the smaller cell, in Å, of the atoms near the change, at the minimum and then at the saddle, where like atoms are paired by nearness. The saddle needn't lie beside the minimum, so the arrows needn't show a single hop, and an atom's periodic image may be nearer to the guest than the place that is shown. A star marks CCSD(T)'s region.", "unit_cell_ang": [[12.255, 0.0, 0.0], [0.0, 3.039, 0.0], [-1.386, 0.0, 5.64]], "supercell_ang": [[0.0, -9.117, 0.0], [7.513, -4.558, -5.64], [10.869, 0.0, 5.64]], "atoms": ["Cu* 0.00 0.00 0.00 → -0.17 -0.76 0.06", "O* 1.49 -0.81 -0.57 → 1.53 -0.76 -0.61", "O* -1.49 0.81 0.57 → -1.36 0.75 0.60", "O* -1.24 -2.24 0.63 → -1.36 -2.26 0.60", "Ga 1.86 -0.81 1.34 → 1.87 -0.76 1.32", "Ga -1.86 0.81 -1.34 → -1.76 0.78 -1.24", "Ga -1.66 -0.79 1.88 → -1.73 -0.76 1.95", "O 0.36 -0.77 2.48 → 0.37 -0.76 2.48", "Ga -1.69 -2.26 -1.16 → -1.76 -2.30 -1.24", "O -0.36 0.77 -2.48 → -0.33 0.75 -2.45", "O 1.24 2.24 -0.63 → 1.21 2.26 -0.62", "Ga 1.67 0.80 -1.88 → 1.62 0.79 -1.83", "O -0.32 -2.25 -2.43 → -0.33 -2.27 -2.44", "O -2.72 -0.78 -1.49 → -2.72 -0.76 -1.49", "Ga 1.59 -2.33 -1.81 → 1.62 -2.31 -1.83", "Ga 1.69 2.26 1.16 → 1.67 2.29 1.15", "O 2.72 0.78 1.49 → 2.72 0.82 1.48"]}, "run_times": ["r²SCAN single point, in the DFT code, 2 runs (91 atoms): 10 to 11 s each on 16 vCPUs (AMD EPYC).", "HSE06 single point, in the DFT code, 2 runs (91 atoms): 44 to 48 s each on 16 vCPUs (AMD EPYC).", "RPA+ single point on r²SCAN's orbitals, in the DFT code, 2 runs (91 atoms): 1,338 to 1,470 s each on 32 vCPUs (AMD EPYC).", "RPA+ single point on HSE06's orbitals, in the DFT code, 2 runs (91 atoms): 1,715 to 1,729 s each on 32 vCPUs (AMD EPYC).", "CCSD(T) within RPA+ single point on HSE06's orbitals, in the DFT code, 2 runs (91 atoms): 3,214 to 3,453 s each on 32 vCPUs (AMD EPYC)."]}